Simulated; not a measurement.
{"material": "amorphous Zr₆₉Si₂₅Hf₆ oxide", "family": "amorphous high-κ oxides", "design": {"base": "Zr", "second": "Si", "second_percent": 25, "third": "Hf", "third_percent": 6, "fourth": null, "fourth_percent": 0, "nitrogen": 0}, "nominal_atomic_percent": {"Hf": 2.0, "O": 66.67, "Si": 8.33, "Zr": 23.0}, "method": "One cell of this glass, which learned potentials quenched from the melt and DFT then relaxed. One cell's values scatter about the glass's. Springs kept the hot anions from pairing. So fast a quench leaves more disorder than a real glass has, and the composition may really crystallise or unmix. VASP then calculated the cells in r²SCAN+rVV10 at one k-point, without spin. A cell counts as relaxed if no force is over 0.15 eV/Å. A learned potential proposes how the ions follow a strain or a field, and directions in which it slides are pinned. That can leave one cell's modulus a fifth too high. The moduli are Voigt's averages, an upper bound. Neighbours are counted within 1.32 times the cation's usual distance to its three nearest anions, and their means are over the cations. The mean bond length averages each kind of bond's median. The formation energy is from the elements' crystals and molecules, whose runs had their own cutoff and k-meshes, with no correction. The electrons' responses are plain r²SCAN's. The spectrum is of independent electrons on a finer mesh, with the empty bands raised by HSE06's shift. Tauc's line is fitted where α is 30,000 to 200,000 per cm, and no gap is given where it ends well below the cells' lowest transitions. The index is at 633 nm, from ε∞ in a finite field, with that spectrum's dispersion.", "check_against_measurements": {"summary": "Against measurements on dense films and bulk glasses of oxides and oxynitrides, this method's mean error, and its root-mean-square error in a change, were: density 1% low and 5% (45 cases); Young's modulus 18% low and 21% (29 cases); index 1% high and 3% (34 cases); dielectric constant κ 3% low and 37% (76 cases); Tauc gap 13% low and 23% (31 cases, and 1 with no value). Over amorphous materials of all sorts, they were 1% high and 2% for 50 bond lengths, and 1% high and 13% for 53 coordination numbers. No formation energy or thermal conductivity was compared.", "properties": {"density": {"bar": "met", "least_change_taken_as_resolved": "12%"}, "Young's modulus": {"bar": "missed, with an error in a change of 21% (23% among films), against a bar of 11% and 64% for predicting no change", "least_change_taken_as_resolved": "26%"}, "refractive index": {"bar": "missed, with an error in a change of 4.1% among films, against a bar of 3.5% and 19% for predicting no change", "least_change_taken_as_resolved": "7%"}, "dielectric constant κ": {"bar": "missed, with an error in a change of 37% (45% among films), against a bar of 15% and 90% for predicting no change", "least_change_taken_as_resolved": "57%"}, "Tauc gap": {"bar": "missed, with an error in a change of 23%, against a bar of 9% and 39% for predicting no change", "least_change_taken_as_resolved": "26%"}, "mean bond length": {"bar": "missed, with an error in a change of 2.7% among films, against a bar of 2% and 22% for predicting no change", "least_change_taken_as_resolved": "4%"}, "mean coordination number": {"bar": "missed, with an error in a change of 13% (15% among films), against a bar of 10% and 69% for predicting no change", "least_change_taken_as_resolved": "17%"}}}, "known_limit": "In the comparison with measurements, five of nine films with much La or Zr had a calculated κ of 1.6 to 1.8 times the measured one, though two of LaLuO₃ had a third too little. So a rise in κ that comes from adding either may not be real.", "atoms_in_the_cell": {"Hf": 2, "O": 66, "Si": 8, "Zr": 23}, "density_g_per_cm3": 5.204, "youngs_modulus_gpa": 148.931, "mean_coordination": 6.091, "mean_bond_length_angstrom": 2.064, "formation_energy_ev_per_atom": -3.468, "static_dielectric_constant": 18.793, "refractive_index": 2.073, "tauc_gap_ev": 5.125, "bulk_modulus_gpa": 111.761, "shear_modulus_gpa": 58.271, "electronic_dielectric_constant": 4.166, "hse06_gap_between_levels_at_gamma_ev": 4.919, "failures": [], "structure_from_the_learned_potential": {"cubic_cell_side_angstrom": 10.599, "positions_angstrom": {"Hf": [[2.624, 0.707, 3.037], [8.4, 7.214, 6.94]], "O": [[3.313, 4.908, 0.252], [5.606, 0.437, 9.704], [6.1, 3.903, 8.166], [5.702, 5.963, 10.075], [1.373, 2.094, 1.737], [2.021, 4.951, 4.991], [1.392, 8.217, 7.956], [3.362, 6.537, 8.917], [3.188, 4.153, 2.827], [6.674, 7.583, 8.094], [5.409, 4.462, 4.943], [1.603, 8.43, 4.593], [7.302, 7.546, 2.847], [8.406, 5.097, 3.858], [2.847, 7.114, 6.315], [2.075, 8.849, 10.379], [7.629, 9.822, 8.809], [1.366, 3.422, 9.795], [2.852, 7.552, 1.932], [0.999, 5.969, 3.016], [9.456, 9.997, 0.462], [0.191, 7.649, 1.026], [10.248, 4.376, 1.742], [1.617, 0.799, 10.106], [10.358, 3.52, 4.72], [1.455, 5.425, 7.945], [6.316, 9.281, 4.431], [6.443, 0.096, 6.839], [7.898, 3.943, 9.792], [4.717, 8.79, 10.084], [4.341, 1.869, 3.676], [9.624, 3.499, 7.495], [8.105, 5.436, 7.915], [9.747, 7.63, 3.859], [3.416, 10.413, 4.774], [4.949, 2.312, 6.236], [10.065, 6.407, 6.179], [6.474, 10.125, 2.061], [7.684, 2.045, 8.324], [3.907, 0.53, 1.469], [4.05, 4.425, 6.971], [9.156, 1.387, 5.671], [0.975, 10.369, 6.245], [7.341, 3.604, 6.259], [6.94, 3.504, 2.697], [6.808, 1.384, 4.156], [5.031, 3.104, 1.009], [1.969, 2.3, 4.228], [9.955, 2.019, 0.302], [0.451, 0.461, 3.872], [5.085, 5.651, 1.961], [7.413, 8.094, 0.261], [4.835, 8.732, 6.31], [1.823, 2.933, 6.69], [6.838, 6.902, 5.467], [8.884, 9.122, 6.24], [3.953, 2.4, 9.263], [4.656, 7.13, 4.159], [9.122, 2.14, 2.741], [10.129, 10.567, 8.397], [3.602, 10.132, 7.997], [1.382, 9.832, 2.06], [8.757, 9.893, 3.21], [9.326, 7.588, 8.833], [7.23, 1.705, 0.671], [8.157, 5.605, 1.117]], "Si": [[8.004, 3.734, 7.982], [1.618, 8.413, 1.286], [7.293, 9.142, 3.097], [4.162, 4.377, 1.532], [2.238, 6.836, 7.797], [5.634, 7.936, 5.158], [5.64, 3.838, 6.561], [0.959, 2.161, 0.059]], "Zr": [[8.509, 3.489, 1.096], [3.431, 3.457, 5.15], [5.995, 2.442, 9.646], [2.996, 4.118, 8.859], [10.578, 9.002, 9.426], [6.514, 5.674, 3.506], [7.581, 6.352, 9.819], [10.246, 9.255, 4.734], [0.585, 1.658, 5.686], [8.473, 0.407, 7.37], [8.241, 3.011, 4.406], [5.336, 0.571, 5.278], [2.542, 6.786, 4.101], [9.645, 6.41, 2.35], [2.634, 9.259, 6.392], [5.681, 9.289, 8.211], [10.1, 0.58, 1.995], [3.488, 0.042, 10.037], [5.872, 1.642, 2.305], [1.069, 3.93, 3.075], [7.43, 10.005, 0.147], [0.251, 4.679, 6.479], [4.212, 6.964, 0.143]]}}, "structure_relaxed_by_dft": {"cubic_cell_side_angstrom": 10.603, "positions_angstrom": {"Hf": [[2.622, 0.706, 3.048], [8.411, 7.22, 6.944]], "O": [[3.312, 4.911, 0.247], [5.616, 0.436, 9.703], [6.084, 3.909, 8.184], [5.712, 5.966, 10.083], [1.383, 2.106, 1.731], [2.024, 4.955, 4.988], [1.387, 8.217, 7.961], [3.367, 6.552, 8.923], [3.181, 4.157, 2.832], [6.682, 7.585, 8.09], [5.419, 4.476, 4.944], [1.608, 8.427, 4.59], [7.311, 7.551, 2.855], [8.416, 5.089, 3.862], [2.849, 7.116, 6.318], [2.088, 8.87, 10.39], [7.628, 9.816, 8.807], [1.362, 3.429, 9.783], [2.846, 7.547, 1.936], [0.988, 5.966, 3.023], [9.459, 10.008, 0.463], [0.192, 7.654, 1.012], [10.256, 4.381, 1.725], [1.609, 0.8, 10.112], [10.365, 3.516, 4.728], [1.462, 5.426, 7.945], [6.307, 9.289, 4.428], [6.45, 0.087, 6.833], [7.917, 3.944, 9.795], [4.722, 8.798, 10.077], [4.338, 1.869, 3.676], [9.637, 3.498, 7.502], [8.104, 5.44, 7.922], [9.762, 7.647, 3.841], [3.413, 10.422, 4.778], [4.954, 2.319, 6.237], [10.08, 6.415, 6.192], [6.478, 10.126, 2.054], [7.673, 2.038, 8.33], [3.906, 0.526, 1.47], [4.047, 4.433, 6.97], [9.161, 1.385, 5.676], [0.974, 10.37, 6.247], [7.339, 3.601, 6.277], [6.937, 3.502, 2.704], [6.805, 1.382, 4.162], [5.021, 3.099, 1.015], [1.972, 2.3, 4.237], [9.956, 2.027, 0.309], [0.461, 0.474, 3.874], [5.076, 5.651, 1.961], [7.418, 8.099, 0.265], [4.837, 8.728, 6.312], [1.836, 2.943, 6.694], [6.853, 6.911, 5.469], [8.89, 9.121, 6.237], [3.953, 2.392, 9.276], [4.665, 7.131, 4.153], [9.132, 2.144, 2.751], [10.133, 10.567, 8.399], [3.595, 10.145, 7.994], [1.375, 9.835, 2.07], [8.758, 9.909, 3.221], [9.33, 7.593, 8.84], [7.234, 1.709, 0.676], [8.135, 5.598, 1.141]], "Si": [[8.017, 3.733, 7.995], [1.618, 8.42, 1.286], [7.297, 9.152, 3.1], [4.153, 4.374, 1.531], [2.242, 6.839, 7.802], [5.639, 7.936, 5.159], [5.642, 3.848, 6.572], [0.955, 2.17, 0.051]], "Zr": [[8.511, 3.491, 1.102], [3.438, 3.466, 5.14], [5.998, 2.439, 9.651], [3.001, 4.12, 8.86], [10.592, 9.003, 9.435], [6.521, 5.68, 3.488], [7.592, 6.353, 9.83], [10.257, 9.263, 4.733], [0.597, 1.658, 5.701], [8.476, 0.402, 7.373], [8.245, 3.004, 4.416], [5.334, 0.572, 5.287], [2.551, 6.785, 4.095], [9.653, 6.415, 2.343], [2.634, 9.263, 6.401], [5.68, 9.284, 8.211], [10.106, 0.58, 1.998], [3.496, 0.058, 10.042], [5.87, 1.641, 2.309], [1.056, 3.921, 3.076], [7.437, 10.016, 0.14], [0.259, 4.68, 6.48], [4.217, 6.972, 0.147]]}}, "run_times": ["melt and quench on the learned potential PET-MAD-S 1.6 (with VASP's single points, to correct its pressure), 6 runs (99 to 102 atoms): 4,803 to 5,367 s each on 4 vCPUs (AMD EPYC, Intel Xeon).", "r²SCAN+rVV10 relaxation in VASP, 6 runs (99 to 102 atoms): 331 to 693 s each on 16 vCPUs (AMD EPYC).", "r²SCAN response to a field in VASP, 4 runs (99 to 102 atoms): 936 to 2,541 s each on 16 vCPUs (AMD EPYC, Intel Xeon).", "r²SCAN+rVV10 force constants in VASP, 4 runs (99 to 102 atoms): 441 to 596 s each on 16 vCPUs (AMD EPYC, Intel Xeon).", "r²SCAN+rVV10 elastic constants in VASP, 6 runs (99 to 102 atoms): 632 to 1,101 s each on 16 vCPUs (AMD EPYC, Intel Xeon).", "HSE06 levels in VASP, 4 runs (99 to 102 atoms): 197 to 303 s each on 16 vCPUs (AMD EPYC).", "r²SCAN optical spectrum in VASP, 4 runs (99 to 102 atoms): 509 to 1,527 s each on 16 vCPUs (AMD EPYC)."]}